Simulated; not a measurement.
{"formula": "AsSeBr", "space_group": "P2_1/m", "property": "band gap", "method": {"name": "HSE06, without phonons or spin–orbit coupling, but for the values that name the coupling", "program": "dft", "known_error": "In our tests on 150 semiconductors to which it gave 1 to 4 eV, HSE06 missed the measured gap by 0.3 eV on average, and was up to about 1 eV too narrow in ionic ones."}, "notes": ["HSE06's band edges were sought on its k-mesh, at points where the ground state's bands lie at or near their edges, and where its own levels pointed to a narrower gap. So a place that symmetry doesn't fix is usually taken from those bands, and is only rough.", "Coordinates of k are in the reciprocal axes of the conventional cell."], "structure": {"cell": {"a": 6.622, "b": 3.782, "c": 6.366, "beta": 91.09}, "sites": [["As", "2e", 0.2258, 0.25, 0.4985], ["Se", "2e", 0.9184, 0.25, 0.2663], ["Br", "2e", 0.6029, 0.25, 0.7756]], "relaxed_in": "r²SCAN+rVV10", "starting_structure": "a calculated one, made by putting other elements into a structure from the Materials Project or the Crystallography Open Database and relaxing it with the learned potential PET-OMat"}, "values": {"band_gap_eV": 1.58, "gap_type": "indirect", "valence_top_at": "near k = (0.5, 0.12, 0)", "conduction_bottom_at": "zone-boundary point k = (0.5, 0, 0)", "least_direct_gap_eV": 1.64, "least_direct_gap_at": "near k = (0.44, 0, −0.05)", "band_gap_with_spin_orbit_eV": 1.56}, "ground_state": {"method": "r²SCAN+rVV10", "program": "dft", "energy_above_hull_meV_per_atom": 11, "band_gap_eV": 1.21, "magnetic_order": "none"}, "notes_on_the_results": {"notes": ["At their nearest, the two edges' k-points lie 0.21 Å⁻¹ apart.", "The gap with spin–orbit coupling is HSE06's, less the 0.02 eV that the coupling takes from the gap in r²SCAN on this structure.", "The remaining notes are on the crystal's structure and ground state.", "The crystal lies 11 meV per atom above another structure of this formula, one built by analogy with a form of AsSeI, in space group P2_1/c, whose strongest bonds, judged by their lengths, form chains."]}, "run_times": {"this_property": ["HSE06 single point with band energies (6 atoms, 105 k-points, bands at 7 k-points): 14 s on 16 vCPUs (AMD EPYC).", "r²SCAN single point, 2 runs (6 atoms): 5 s (54 k-points) and 13 s (224 k-points) on 4 vCPUs (Intel Xeon).", "r²SCAN single point with band energies, 4 runs (6 atoms, 54 k-points): from 5 s (bands at 10 k-points) to 16 s (bands at 39 k-points) on 4 vCPUs (Intel Xeon), summing to 38 s.", "r²SCAN+SOC single point with band energies (6 atoms, 54 k-points, with a search for the band edges over many further k-points): 8 s on 16 vCPUs (Intel Xeon).", "Together these used 9.6 vCPU-minutes.", "Of these, the runs added for a study of the band edges with spin–orbit coupling (methods run: r²SCAN, r²SCAN+SOC) used 5.9 vCPU-minutes.", "A calculation may also rest on runs that weren't added for it."]}}